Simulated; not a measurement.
{"formula": "AlWO4", "space_group": "C2/m", "property": "point defect", "of": {"defect": "C on O's site", "site": ["O", "4i", 0.3851, 0, 0.2226]}, "method": {"name": "HSE06 supercell at one k-point, with the atoms held where r²SCAN left them after a search in PBEsol, and corrected for its size", "program": "VASP 6.6.1, with our DFT code for the band gap and the permittivities, and pydefect 0.10.1 for the correction", "known_error": "Only two deep acceptors' levels were checked, which were 0.06 and 0.13 eV deeper than measured."}, "notes": ["Only the nearest neighbours are listed, so longer bonds may be left out.", "The remaining notes are on the crystal's structure and ground state.", "The gap in r²SCAN is typically 20 to 30% too narrow, by our tests."], "caution": "Some of these results are doubtful; see the notes after them.", "values": {"host_band_gap_eV": 2.34, "stable_charges": null, "transition_levels": [{"charges": "+2/0", "above_valence_band_eV": null, "below_conduction_band_eV": null}]}, "structure": {"cell": {"a": 9.112, "b": 5.72, "c": 4.56, "beta": 92.32}, "sites": [["Al", "4i", 0.2395, 0, 0.511], ["W", "4g", 0, 0.2721, 0], ["O", "4i", 0.0978, 0, 0.8001], ["O", "4i", 0.3851, 0, 0.2226], ["O", "8j", 0.1503, 0.2539, 0.3021]], "relaxed_in": "r²SCAN", "starting_structure": "a measured one from the Crystallography Open Database"}, "ground_state": {"method": "r²SCAN", "program": "our DFT code", "energy_above_hull_meV_per_atom": 0, "magnetic_order": "none"}, "notes_on_the_results": {"notes": ["Charges from +2 to −2 were calculated, in a supercell of 96 atoms whose images lie 10.8 Å apart. There, at one mean-value k-point, away from Γ, VASP relaxed 14 defect structures with PBEsol, and then, with r²SCAN, the best at each charge that the defect held. A relaxation stops, often at its first step in the second functional, once it is predicted to gain under 4 meV more in the first or 8 meV in the second, and that gain is counted. One that runs out of steps may have up to 50 meV left. The size correction (after Kumagai and Oba) uses a static permittivity of 9 to 31 by axis. Of three sites it is on the one that is lowest at a charge of −2, by 0.46 and 2.01 eV in PBEsol. Its other charges were started only there, and on another site its levels may differ.", "VASP then ran HSE06 on three of the defect's structures and on the perfect cell, with the atoms held. Those are the states that were stable in r²SCAN or might become so, and the hybrid hasn't tested any other charge. The valence-band top is the perfect cell's highest level, moved by r²SCAN's step from its k-point to the true top, and the gap of 2.3 eV is HSE06's by our DFT code. These values leave out spin–orbit coupling, which narrows the ground state's gap by 0.02 eV.", "The study in r²SCAN has these doubts. At a charge of +2, but for the move of the valence-band top to HSE06's, holes are bound hardly more deeply than in the perfect crystal, if at all, and may lie on the host. So that charge isn't counted. Whether a charge more positive than 0 is stable isn't known, since that turns on an energy that this method can't give. The hybrid ran only on its structures, so a level beside a charge of +2 isn't settled here either.", "As the Fermi level rises through the gap, the defect's charge seems to go from +2 to 0. (+2/0) isn't settled, and came out 0.94 eV above the valence-band top and 1.40 eV below the conduction-band bottom. It takes more than one electron at once, but there the charge +1 lies 0.08 eV higher, so near that a negative U isn't shown. No negative state was found to be stable in the gap.", "Counting from the valence-band top, the study from r²SCAN's energies, in the same gap, has (+2/0) at 1.03 eV. Not all of that study's levels are settled.", "At a charge of 0, it has 2 W at 1.86 Å and 1 Al at 2.18 Å, where O had 1 Al at 1.91 Å and 2 W at 1.98 Å. At a charge of +2, it has 2 W at 1.87 Å and 1 Al at 2.18 Å, where O had 1 Al at 1.91 Å and 2 W at 1.98 Å."]}, "run_times": {"this_property": ["Our DFT code, r²SCAN single point (12 atoms, 80 k-points): 4 s on 4 vCPUs (AMD EPYC).", "Our DFT code, HSE06 single point with band energies (12 atoms, 126 k-points, bands at 4 k-points): 43 s on 16 vCPUs (AMD EPYC).", "Our DFT code, r²SCAN single point with band energies (12 atoms, 189 k-points, bands at 4 k-points): 7 s on 4 vCPUs (AMD EPYC).", "Our DFT code, r²SCAN DFPT Γ-point phonons, permittivity and Born charges with their ground state (12 atoms, 192 k-points, 256-point k-mesh for the field's response in a reduced basis): 5.9 min on 16 vCPUs (AMD EPYC).", "pydefect, finite-size charge corrections, 15 runs: 2 to 3 s each on 4 vCPUs (AMD EPYC), summing to 33 s.", "Its runs, timed or not, include those on the perfect crystal, and the semilocal search for the defect's structures."]}}